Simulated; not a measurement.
{"formula": "Cd4ZnO5", "space_group": "I4", "property": "second-order optical susceptibility", "method": {"name": "r²SCAN perturbation theory to third order, for the electrons at low frequency with the ions held", "program": "The DFT code, with our own scripts for the figures over directions", "known_error": "The error of these figures isn't known, since our tests against measurement counted no such run."}, "notes": ["The response has local fields but no excitons, and keeps r²SCAN's own gap, which is about 0.3 eV on its k-mesh, though a mesh can miss the band edges.", "r²SCAN can make the gap of an oxide of Zn far too narrow and the electrons' response too large, as in our tests it made ZnO's d₃₃ three times what Zu et al. (arXiv:2304.14532) measured.", "The remaining notes are on the crystal's structure and ground state.", "The gap of an oxide of Zn, Cd, In or tetravalent Sn in r²SCAN is often half the real one."], "caution": "Some of these results are doubtful; see the notes after them.", "structure": {"cell": {"a": 7.285, "c": 4.677}, "sites": [["Cd", "8c", 0.0985, 0.2977, 0], ["Zn", "2a", 0, 0, 0.4823], ["O", "2a", 0, 0, 0.0239], ["O", "8c", 0.0885, 0.2823, 0.5037]], "relaxed_in": "r²SCAN", "starting_structure": "a calculated one from the Alexandria database"}, "values": {"powder_d_pm_per_V": null, "largest_d_with_pump_and_harmonic_polarised_alike_pm_per_V": null}, "ground_state": {"method": "r²SCAN", "program": "dft", "energy_above_hull_meV_per_atom": 51, "magnetic_order": "none"}, "notes_on_the_results": {"notes": ["This run failed a check, so its figures are only in these notes, as calculated, and aren't given as values. In r²SCAN the gap is only 0.21 eV, under our limit of 0.3 eV, below which a response of third order may be far off.", "d = χ⁽²⁾/2 in pm/V, with x, y and z along a, b and c: d₃₃ = +8.72, d₃₁ = −0.18, and symmetry gives the rest.", "Kurtz and Perry's root mean square over orientations, as for a powder, is 3.66 pm/V. With the pump and its harmonic polarised alike, d reaches 8.72 pm/V, along c.", "The electrons' refractive index at low frequency is 2.387 for light polarised across c and 2.381 along it. Miller's ratio, the powder's d over the cube of the mean susceptibility of 4.69, is 0.036 pm/V. The run bounds its own numerical error at 0.01 pm/V in an entry of d."]}, "run_times": {"this_property": ["r²SCAN DFPT Raman tensors and χ⁽²⁾ with their ground state (10 atoms, 5×5×5 k-mesh, 9×9×9 k-mesh for the density and further k-points of its own for the field's response): 8.5 min on 16 vCPUs (Intel Xeon)."]}}